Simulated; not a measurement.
{"formula": "NaBr·2H2O", "space_group": "P2_1/c", "property": "point defect", "of": {"defect": "N on O's site", "site": ["O", "4e", 0.2073, 0.6851, 0.8303]}, "method": {"name": "r²SCAN+rVV10 supercell at one k-point, searched from several starting structures in PBEsol, corrected for its size, and set against HSE06's band edges", "program": "VASP 6.6.1, with our DFT code for the band edges and the permittivity, and pydefect 0.10.1 for the correction", "known_error": "Twenty-four acceptors' levels were 0.26 eV from measured ones on average, and mostly too deep; formation energies were 0.5 eV off for Schottky and Frenkel pairs, nearly all in halides, and a like calculation of neutral oxygen vacancies was 0.8 eV off."}, "notes": ["Charges from +3 to −1 were calculated, in a supercell of 96 atoms whose images lie 10.3 Å apart. There, at one mean-value k-point, away from Γ, VASP relaxed 16 defect structures with PBEsol, and then, with r²SCAN+rVV10, the best at each charge that the defect held. A relaxation stops, often at its first step in the second functional, once it is predicted to gain under 4 meV more in the first or 8 meV in the second, and that gain is counted. One that runs out of steps may have up to 50 meV left. The size correction (after Kumagai and Oba) uses a static permittivity of 4.0 to 5.4 by axis. Of two sites it is on the one that is lowest at a charge of −1, by 0.03 eV in PBEsol. Its other charges were started only there, and on another site its levels may differ.", "Only the nearest neighbours are listed, so longer bonds may be left out.", "The remaining notes are on the crystal's structure and ground state.", "The gap in r²SCAN+rVV10 is typically 20 to 30% too narrow, by our tests."], "caution": "Some of these results are doubtful; see the notes after them.", "values": {"stable_charges": null, "transition_levels": null, "formation_energy_with_fermi_level_at_valence_band_top_eV": null, "formation_energy_with_fermi_level_in_mid_gap_eV": null}, "structure": {"cell": {"a": 6.553, "b": 10.271, "c": 6.637, "beta": 115.31}, "sites": [["Na", "4e", 0.0099, 0.1674, 0.4533], ["O", "4e", 0.2073, 0.6851, 0.8303], ["O", "4e", 0.2211, 0.0115, 0.7234], ["H", "4e", 0.2183, 0.5969, 0.7807], ["H", "4e", 0.2434, 0.0405, 0.8714], ["H", "4e", 0.3609, 0.7036, 0.9373], ["H", "4e", 0.3707, 0.5135, 0.2392], ["Br", "4e", 0.2948, 0.1195, 0.2182]], "relaxed_in": "r²SCAN+rVV10", "starting_structure": "a calculated one from the Materials Project"}, "ground_state": {"method": "r²SCAN+rVV10", "program": "our DFT code", "energy_above_hull_meV_per_atom": 0, "magnetic_order": "none"}, "notes_on_the_results": {"notes": ["The band edges are HSE06's, by our DFT code, 5.7 eV apart. Aligned by the mean electrostatic potential, HSE06's valence-band top lies 0.46 eV below r²SCAN+rVV10's, and its conduction-band bottom 0.32 eV above r²SCAN+rVV10's, whose gap is 4.96 eV with the supercell's settings. Unless it is said below, a deep level stays put while those edges move, so its depth changes by that edge's shift.", "The defect's levels aren't settled, since at a charge of +3 the whole cell rearranged. Started from the same rearrangement, the perfect supercell gains nothing that matters in PBEsol, so the rearrangement is the defect's own, and reaches too far for this cell.", "The study goes on without counting those runs of the defect, so none of the numbers below is settled. As the Fermi level rises through the gap, the defect's charge goes from +1 to 0, then −1. (+1/0) lies 1.75 eV above the valence-band top and 3.99 eV below the conduction-band bottom. (0/−1) lies 2.57 eV above the valence-band top and 3.17 eV below the conduction-band bottom. A missing state could only deepen the acceptor level.", "At a charge of −1, it has 3 H at 1.02 to 1.06 Å, where O had 2 H at 0.97 Å, and lies 0.3 Å off the site, and one H atom has moved 2.1 Å towards the defect's site. At a charge of 0, with one unpaired electron and 88% of the atoms' spin on one N, it has 2 H at 1.03 Å, where O had 2 H at 0.97 Å, and lies 0.3 Å off the site, and 2 H atoms have moved 1.3 to 1.4 Å off their sites. At a charge of +1, it has 2 H at 1.04 Å, where O had 2 H at 0.97 Å, and lies 0.4 Å off the site, and one H atom has moved 1.6 Å off its site.", "Formation energy, not settled: 3.15 eV with the Fermi level in mid-gap (1.71 eV at the valence-band top and 0.28 eV at the conduction-band bottom), under the conditions of growth that favour the defect most, with chemical potentials, counted from the elements at 0 K, of −1.03 eV for N and −1.78 eV for O, in equilibrium with H₂ gas at 1000 K and 1 bar, N₂ gas at 1000 K and 1 bar and solid H₂O from the Materials Project.", "At a charge of 0 the defect can capture an electron from the conduction-band bottom, which frees 3.17 eV. Its luminescence isn't settled, since its levels aren't, so these numbers are only for information. The atoms then rearrange, by 7.8 amu^½ Å in mass-weighted distance, and give 2.33 eV to phonons, so the emission peaks at 0.85 eV. Of that relaxation, 0.42 eV is the correction for the cell's size, mostly for the ions' polarisation beyond it. The motion and its forces are only those within the cell. An atom moves by 1.5 Å or more, so that distance is too long if a like site lies nearer. By the forces that set off that motion, the phonons' mean energy is 39 meV, and so the Huang–Rhys factor is 60. That makes the band 0.71 eV wide at half its height in the cold, and 0.89 eV at 300 K. The two states' parabolas cross 0.08 eV up, which is the classical barrier to capture without light. Any error in HSE06's gap passes into these energies.", "At a charge of +3 and +1 at least one starting structure didn't settle, or rearranged the whole cell, and is left out.", "These further numbers aren't settled. Another state at a charge of +3 isn't counted, since the whole cell rearranged. If it is counted, then by r²SCAN+rVV10's own states, at +3, +2, +1, 0 and −1, the uncounted state at a charge of +3 misses being stable by 1.00 eV."]}, "run_times": {"this_property": ["Our DFT code, r²SCAN single point (32 atoms, 24 k-points): 12 s on 4 vCPUs (AMD EPYC).", "Our DFT code, r²SCAN single point (32 atoms, 96 k-points): 10 s on 16 vCPUs (AMD EPYC).", "Our DFT code, r²SCAN single point with band energies, 3 runs (32 atoms, 24 k-points): from 6 s (bands at 20 k-points) to 9 s (bands at 86 k-points) on 16 vCPUs (AMD EPYC), summing to 23 s.", "Our DFT code, HSE06 single point with band energies (32 atoms, 20 k-points, bands at 2 k-points): 92 s on 16 vCPUs (Intel Xeon).", "Our DFT code, r²SCAN single point with band energies (32 atoms, 48 k-points, bands at 4 k-points): 5 s on 16 vCPUs (AMD EPYC).", "Our DFT code, r²SCAN DFPT Γ-point phonons, permittivity and Born charges with their ground state (32 atoms, 24 k-points, further k-points of its own for the field's response): 45 s on 16 vCPUs (Intel Xeon).", "pydefect, finite-size charge corrections, 21 runs: 2 to 3 s each on 4 vCPUs, summing to 44 s.", "Its runs, timed or not, include those on the perfect crystal, and any on an element, but not those behind its hull of competing phases."]}}